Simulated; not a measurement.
{"material": "Lu7Te", "space_group": "Cmcm (63)", "method": "Plane-wave PAW DFT in our DFT code, on a perfect, fully ordered crystal, which may really be disordered, or stable only at another pressure or temperature. The main method, r²SCAN, relaxed it at 0 K within its space group, and searched its primitive cell for a lower electronic or magnetic state. Its Fermi surface is in r²SCAN, PBEsol, LAK (the meta-GGA of Lebeda, Aschebrock and Kümmel), HSE06 and r²SCAN with spin–orbit coupling, all from that structure and any moments, with no further search. Spin–orbit coupling is left out unless it's named. The interpolated bands were cut into sheets at a row of energies, for a thermal mean at 295 K, and Chambers's formula was summed over the electrons' semiclassical orbits on them, without magnetic breakdown. Except in any section on phonons, the scattering isn't calculated. Every state is assumed to have either the same mean free path λ or the same relaxation time, whose size then cancels from the weak-field Hall coefficient. In PBEsol and r²SCAN with spin–orbit coupling the sheets are the program's coarser ones, since the run with the usual ones failed. The Hall tensors for assumed scattering in PBEsol and r²SCAN with spin–orbit coupling, at 295 K, and any bands' parts of them, come instead from further runs, in which our own code summed the weak-field limit of Chambers's formula over the sheets' triangles, with no orbits. Those sheets were cut at the usual accuracy.", "definitions": "The Hall tensor R is that of E = (R B) × J, and is negative for electrons. Its mean is a third of its trace. The Hall density is 1/|eR|, from that mean, and counts the carriers only for a single round pocket. ρλ is the resistivity times an equal path, and its mean is that of the mean conductivity. The Hall mobility is the size of the mean R over the mean resistivity, so in an anisotropic metal it mixes directions. It's left out where the anisotropy is extreme, or puts it above the mobility for every choice of axes. The ballistic conductance is per area of the named plane. x lies along a, y in the plane of a and b, and z at right angles to both.", "tests": "Our tests, as shares of a Hall tensor's largest component (or of 0.5e-10 m³/C, if that is more), for assumed scattering: in the main method, finer meshes and sheets moved about 4,000 metals' tensors at 0 K by a median 0.3%, about one in 100 by over 10%, and the worst by 56%. Our own sum over the triangles stands in for the orbits where the usual sheets failed, where ρλ differs over tenfold between directions, or where the tensors at 0 and 295 K lie very far apart. In PBEsol, VASP with BoltzTraP2 repeated 131 cells of up to 8 atoms within a median 2.5% for equal paths and 5% for equal times, though a tenth were over about 20% off, and the worst 73%. The finer settings moved the mean transverse magnetoresistance at 100 T nm by a median 0.3% of itself and up to 20%, where it's over 0.001%. HSE06's k-mesh is twice as coarse as the others', and neither it nor the phonons' meshes were tested.", "lab_check": "Our Hall coefficients missed their lab check, which was fixed beforehand for equal paths. In 15 nonmagnetic compounds at room temperature, two of them silicides and none an aluminide, the main method's differed from the measured ones by a median 59%, with one sign wrong, and 5 of 14 elements' signs were wrong too. For equal times the compounds' differed by 57%, with no sign wrong. With the phonons' own scattering they differed by 39%, with no sign wrong, in the 14 that gave a value. Most of the measurements are of films or were read off figures, and three doubtful ones were left out. Other studies of three of our worst misses, which we looked for only afterwards, differ from those used by up to tenfold and lie nearer to ours, so these figures may overstate our errors up to twofold.", "series": ["The Lu–Te system: Hall coefficients"], "doubts": ["Some of these results are doubtful; see the notes after them."], "with_the_phonons'_scattering": "Its phonons weren't calculated, so its stability is unchecked too.", "Hall_coefficient_at_295_K_for_assumed_scattering_1e-10_m3_C": {"r²SCAN": {"equal_mean_free_paths": {"field along a": -20.6, "field along b": -1.94, "field along c": -4.04, "mean": -8.87}, "equal_relaxation_times": {"field along a": -23.9, "field along b": -0.276, "field along c": -5.22, "mean": -9.78}}, "PBEsol": {"equal_mean_free_paths": {"field along a": -26.0, "field along b": -0.815, "field along c": -3.46, "mean": -10.1}, "equal_relaxation_times": {"field along a": -26.8, "field along b": -0.113, "field along c": -4.95, "mean": -10.6}}, "LAK": {"equal_mean_free_paths": {"field along a": -3.12, "field along b": -1.57, "field along c": -4.1, "mean": -2.93}, "equal_relaxation_times": {"field along a": -14.7, "field along b": 0.378, "field along c": -5.46, "mean": -6.6}}, "HSE06": {"equal_mean_free_paths": {"field along a": -2.37, "field along b": -1.63, "field along c": -4.92, "mean": -2.97}, "equal_relaxation_times": {"field along a": -15.5, "field along b": -0.082, "field along c": -5.48, "mean": -7.01}}, "r²SCAN with spin–orbit coupling": {"equal_mean_free_paths": {"field along a": -17.1, "field along b": -1.14, "field along c": -4.67, "mean": -7.63}, "equal_relaxation_times": {"field along a": -23.6, "field along b": 0.696, "field along c": -4.7, "mean": -9.2}}}, "its_mean_for_equal_paths": {"sign": "All 5 methods with a value have it negative, though they share that assumption.", "range_across_methods_1e-10_m3_C": 7.17, "as_percent_of_their_mean_size": 110.0}, "from_that_mean": {"r²SCAN": {"sign": "as of electrons", "Hall_density_1e22_per_cm3": 0.703, "Hall_density_per_atom": 0.198, "Hall_mobility_for_each_nm_of_path_cm2_V_s": 3.2}, "PBEsol": {"sign": "as of electrons", "Hall_density_1e22_per_cm3": 0.619, "Hall_density_per_atom": 0.174, "Hall_mobility_for_each_nm_of_path_cm2_V_s": 3.65}, "LAK": {"sign": "as of electrons", "Hall_density_1e22_per_cm3": 2.13, "Hall_density_per_atom": 0.599, "Hall_mobility_for_each_nm_of_path_cm2_V_s": 1.09}, "HSE06": {"sign": "as of electrons", "Hall_density_1e22_per_cm3": 2.1, "Hall_density_per_atom": 0.591, "Hall_mobility_for_each_nm_of_path_cm2_V_s": 1.1}, "r²SCAN with spin–orbit coupling": {"sign": "as of electrons", "Hall_density_1e22_per_cm3": 0.818, "Hall_density_per_atom": 0.23, "Hall_mobility_for_each_nm_of_path_cm2_V_s": 2.69}}, "by_band_in_r²SCAN_for_equal_paths": {"about": "The bands near the Fermi level, upwards in energy, but for those with next to no part. Two that a screw axis sticks together on a face of the zone count as one.", "bands": [{"percent_of_the_conductivity": 1.6, "part_of_the_mean_Hall_coefficient_1e-10_m3_C": 1.22}, {"percent_of_the_conductivity": 28.3, "part_of_the_mean_Hall_coefficient_1e-10_m3_C": -1.53}, {"percent_of_the_conductivity": 25.2, "part_of_the_mean_Hall_coefficient_1e-10_m3_C": -0.042}, {"percent_of_the_conductivity": 26.8, "part_of_the_mean_Hall_coefficient_1e-10_m3_C": 0.374}, {"percent_of_the_conductivity": 18.1, "part_of_the_mean_Hall_coefficient_1e-10_m3_C": -8.89}]}, "magnetoresistance": {"about": "The rise of the resistivity in a field, in % and to no finer than 0.001, for equal paths. It depends only on the field times the path. A mean is over fields and currents along x, y and z. These values have no lab check.", "transverse_mean": {"r²SCAN": {"100 T nm": 1.7, "1000 T nm": 55.0}, "PBEsol": {"100 T nm": 2.1, "1000 T nm": 57.0}, "LAK": {"100 T nm": 2.0, "1000 T nm": 68.0}, "HSE06": {"100 T nm": 2.0, "1000 T nm": 68.0}, "r²SCAN with spin–orbit coupling": {"100 T nm": 3.2, "1000 T nm": 120.0}}, "longitudinal_mean": {"r²SCAN": {"100 T nm": 0.51, "1000 T nm": 8.4}, "PBEsol": {"100 T nm": 0.76, "1000 T nm": 11.0}, "LAK": {"100 T nm": 0.53, "1000 T nm": 9.0}, "HSE06": {"100 T nm": 0.54, "1000 T nm": 8.7}, "r²SCAN with spin–orbit coupling": {"100 T nm": 0.41, "1000 T nm": 6.5}}, "in_r²SCAN_at_100_T_nm": {"field along x": {"current along x": 0.043, "current along y": 1.3, "current along z": 1.0}, "field along y": {"current along x": 0.13, "current along y": 0.77, "current along z": 3.4}, "field along z": {"current along x": 0.21, "current along y": 4.4, "current along z": 0.73}}}, "Fermi_surface": {"r²SCAN": {"rho_lambda_1e-16_ohm_m2": {"along a": 13.1, "along b": 61.6, "along c": 64.2, "mean": 27.7}, "mean_speed_1e5_m_s": 2.36, "ballistic_conductance_1e15_S_m2": {"(001)": 0.164, "(100)": 0.434, "(010)": 0.159, "(110)": 0.421, "(101)": 0.428, "(011)": 0.162, "(111)": 0.415}}, "PBEsol": {"rho_lambda_1e-16_ohm_m2": {"along a": 13.7, "along b": 57.0, "along c": 55.6, "mean": 27.6}, "mean_speed_1e5_m_s": 2.2, "ballistic_conductance_1e15_S_m2": {"(001)": 0.176, "(100)": 0.424, "(010)": 0.171, "(110)": 0.41, "(101)": 0.417, "(011)": 0.174, "(111)": 0.405}}, "LAK": {"rho_lambda_1e-16_ohm_m2": {"along a": 12.0, "along b": 73.7, "along c": 69.8, "mean": 26.9}, "mean_speed_1e5_m_s": 2.49, "ballistic_conductance_1e15_S_m2": {"(001)": 0.157, "(100)": 0.469, "(010)": 0.142, "(110)": 0.451, "(101)": 0.461, "(011)": 0.153, "(111)": 0.444}}, "HSE06": {"rho_lambda_1e-16_ohm_m2": {"along a": 11.8, "along b": 72.7, "along c": 81.1, "mean": 27.0}, "mean_speed_1e5_m_s": 2.9, "ballistic_conductance_1e15_S_m2": {"(001)": 0.147, "(100)": 0.474, "(010)": 0.144, "(110)": 0.455, "(101)": 0.466, "(011)": 0.149, "(111)": 0.448}}, "r²SCAN with spin–orbit coupling": {"rho_lambda_1e-16_ohm_m2": {"along a": 12.7, "along b": 63.9, "along c": 87.5, "mean": 28.3}, "mean_speed_1e5_m_s": 2.25, "ballistic_conductance_1e15_S_m2": {"(001)": 0.132, "(100)": 0.44, "(010)": 0.15, "(110)": 0.425, "(101)": 0.432, "(011)": 0.149, "(111)": 0.419}}}, "at_0_K": {"Hall_coefficient_1e-10_m3_C": {"r²SCAN": {"equal_mean_free_paths": {"field along a": -30.9, "field along b": -3.02, "field along c": -5.09, "mean": -13.0}, "equal_relaxation_times": {"field along a": -27.6, "field along b": -0.923, "field along c": -6.0, "mean": -11.5}}}, "largest_change_of_a_component_with_finer_meshes_and_sheets_in_r²SCAN": {"equal_mean_free_paths": {"1e-10_m3_C": 0.17, "percent_of_the_largest_component": 0.6}, "equal_relaxation_times": {"1e-10_m3_C": 0.14, "percent_of_the_largest_component": 0.5}}}, "copper_calculated_likewise": {"Hall_coefficient_at_295_K_1e-10_m3_C": {"with_the_phonons'_scattering": {"r²SCAN": -0.399, "PBEsol": -0.389, "RPBE": -0.477}, "equal_mean_free_paths": {"r²SCAN": -0.357, "PBEsol": -0.358, "LAK": -0.35, "HSE06": -0.375}, "equal_relaxation_times": {"r²SCAN": -0.452, "PBEsol": -0.453, "LAK": -0.444, "HSE06": -0.472}}, "transverse_magnetoresistance_at_100_T_nm_percent": {"r²SCAN": 0.027, "PBEsol": 0.027, "LAK": 0.027, "HSE06": 0.028}}, "structure_in_r²SCAN": {"conventional_cell": {"lengths_A": [3.741, 12.2001, 19.7267], "angles_deg": [90.0, 90.0, 90.0]}, "primitive_vectors_A": [[1.8705, -6.1, 0.0], [1.8705, 6.1, 0.0], [0.0, 0.0, 19.7267]], "fractional_sites": [["Lu", 0.9368, 0.0632, 0.25], ["Lu", 0.0632, 0.9368, 0.75], ["Lu", 0.8568, 0.1432, 0.0119], ["Lu", 0.1432, 0.8568, 0.5119], ["Lu", 0.8568, 0.1432, 0.4881], ["Lu", 0.1432, 0.8568, 0.9881], ["Lu", 0.7465, 0.2535, 0.6446], ["Lu", 0.2535, 0.7465, 0.1446], ["Lu", 0.7465, 0.2535, 0.8554], ["Lu", 0.2535, 0.7465, 0.3554], ["Lu", 0.5177, 0.4823, 0.1082], ["Lu", 0.4823, 0.5177, 0.6082], ["Lu", 0.5177, 0.4823, 0.3918], ["Lu", 0.4823, 0.5177, 0.8918], ["Te", 0.6474, 0.3526, 0.25], ["Te", 0.3526, 0.6474, 0.75]]}, "notes_on_the_results": {"doubts": ["In r²SCAN the search couldn't confirm that it has no lower, magnetic state.", "In HSE06 the program warned of a possible lower state, with a gap or unpaired spins, though true metals can get that warning too. None was searched for.", "In r²SCAN its ρλ differs 4.9-fold between directions, so a polycrystal's Hall coefficient can lie far from this mean."]}, "run_times": ["r²SCAN relaxation of the crystal, with a search for lower electronic states, in our DFT code (16 atoms): 1,719 s on 32 vCPUs (AMD EPYC).", "r²SCAN Fermi sheets at 295 K, with their orbits in a magnetic field, in our DFT code (16 atoms): 831 s on 16 vCPUs (Intel Xeon).", "r²SCAN Fermi sheets at 0 K, with their orbits in a magnetic field, in our DFT code, 2 runs (16 atoms): 269 to 371 s each on 16 vCPUs (Intel Xeon).", "PBEsol Fermi sheets at 295 K, with their orbits in a magnetic field, in our DFT code, in which at least one calculation stopped for want of memory: 505 s on 16 vCPUs (AMD EPYC).", "PBEsol Fermi sheets at 295 K, with their orbits in a magnetic field, in our DFT code (16 atoms): 253 s on 16 vCPUs (Intel Xeon).", "LAK Fermi sheets at 295 K, with their orbits in a magnetic field, in our DFT code (16 atoms): 495 s on 16 vCPUs (Intel Xeon).", "HSE06 Fermi sheets at 295 K, with their orbits in a magnetic field, in our DFT code (16 atoms): 707 s on 16 vCPUs (Intel Xeon).", "r²SCAN with spin–orbit coupling Fermi sheets at 295 K, with their orbits in a magnetic field, in our DFT code, in which at least one calculation stopped for want of memory, 2 runs: 368 to 849 s each on 16 vCPUs (Intel Xeon).", "r²SCAN with spin–orbit coupling Fermi sheets at 295 K, with their orbits in a magnetic field, in our DFT code (16 atoms): 424 s on 32 vCPUs (Intel Xeon).", "PBEsol Fermi sheets at 295 K, for the sum over their triangles, in our DFT code (16 atoms): 1,559 s on 16 vCPUs (Intel Xeon).", "r²SCAN with spin–orbit coupling Fermi sheets at 295 K, for the sum over their triangles, in our DFT code, in which at least one calculation stopped for want of memory: 354 s on 16 vCPUs (AMD EPYC 9755).", "r²SCAN with spin–orbit coupling Fermi sheets at 295 K, for the sum over their triangles, in our DFT code, in which at least one calculation stopped for want of memory (16 atoms): 522 s on 32 vCPUs (AMD EPYC).", "r²SCAN with spin–orbit coupling Fermi sheets at 295 K, for the sum over their triangles, in our DFT code (16 atoms): 3,296 s on 32 vCPUs (Intel Xeon)."]}